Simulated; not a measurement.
{"formula": "Rb3VCl7", "space_group": "P4/mbm", "property": "effective masses", "method": {"name": "r²SCAN+U+rVV10 without spin–orbit coupling or phonons, as the bare bands' conductivity masses, averaged over each edge's carriers at 300 K", "program": "The DFT code and BoltzTraP2 26.3.1"}, "notes": ["A carrier's mass is the harmonic mean over directions.", "The distance to the next band is the least at one k-point, among the states within 0.1 eV of the edge.", "A density-of-states mass is that of one band with both spins which would hold as many carriers.", "Spin–orbit coupling splits a degenerate valence top, and can make the holes' density-of-states mass lighter.", "The moments are held in their order, which a real crystal may have lost at 300 K. Another order, even of nearly the same energy, can halve or double a heavy mass.", "These masses can depend strongly on the U, and with the same U two codes differed by a quarter in one of our tests. Real carriers in such a crystal may hop as small polarons, which are left out.", "The remaining notes are on the crystal's structure and ground state.", "In our tests on five chlorides and bromides, the gap in r²SCAN with a U was up to 1.5 eV too narrow.", "r²SCAN+U+rVV10 can choose the wrong magnetic order, or give one to a crystal that really has none.", "A U can give moments to a compound with one d electron that really has none, as it does the metal SrVO₃, and VO₂, whose ions really pair."], "caution": "Some of these results are doubtful; see the notes after them.", "values": {"electron_mass_mₑ": 1.9, "electron_masses_by_direction_mₑ": {"in the ab plane": 3.0, "along c": 1.1}, "electron_density_of_states_mass_mₑ": 1.2, "effective_density_of_conduction_states_at_300_K_per_cm3": 3.1e+19, "conduction_bottom_at": "Γ", "distance_to_the_next_conduction_band_of_its_spin_eV": 0.03, "distance_to_the_conduction_bottom_of_the_other_spin_eV": 0.91, "hole_mass_mₑ": 7.1, "hole_masses_by_direction_mₑ": {"in the ab plane": 6.1, "along c": 10}, "hole_density_of_states_mass_mₑ": 6.7, "effective_density_of_valence_states_at_300_K_per_cm3": 4.4e+20, "valence_top_at": "Z", "distance_to_the_next_valence_band_of_its_spin_eV": 0.0, "distance_to_the_valence_top_of_the_other_spin_eV": 0.12}, "structure": {"cell": {"a": 9.641, "c": 6.779}, "sites": [["Rb", "2a", 0, 0, 0], ["Rb", "4h", 0.1773, 0.6773, 0.5], ["V", "2d", 0, 0.5, 0], ["Cl", "2b", 0, 0, 0.5], ["Cl", "4g", 0.17, 0.67, 0], ["Cl", "8k", 0.3811, 0.8811, 0.2411]], "relaxed_in": "r²SCAN+U+rVV10 (U = 1 eV on V)", "starting_structure": "a calculated one from the Alexandria database"}, "ground_state": {"method": "r²SCAN+U+rVV10", "program": "dft", "energy_above_hull_meV_per_atom": 42, "magnetic_order": "ferromagnetic", "kind_of_order_is_decided_in_this_method": false}, "notes_on_the_results": {"notes": ["Two bands of one spin meet at the valence top, to within 5 meV.", "The gap of these bands, 0.89 eV, is well under HSE06's, 1.99, but HSE06 can overstate the gaps of such compounds, so either may be the nearer.", "The remaining notes are on the crystal's structure and ground state.", "The magnetic order is undecided, since the lowest states are too close to rank with confidence.", "The gap depends on the order: in r²SCAN+U+rVV10 and on the same k-points, another state, with opposed spins and no net moment, has a gap that is 0.10 eV wider."], "on_the_method": {"known_error": "We have no test on magnets or on bands as narrow as its holes', whose masses depend strongly on the functional and the U, and whose real carriers often hop as small polarons."}}, "run_times": {"this_property": ["r²SCAN+U+rVV10 single point with band energies, 5 runs (22 atoms, 72 k-points, spin-polarised): from 38 s (bands at 18 k-points) to 2.1 min (bands at 320 k-points) on 16 vCPUs (Intel Xeon), summing to 8.2 min.", "BoltzTraP2, band interpolation and Boltzmann transport (22 atoms, 22 bands, 193 irreducible k-points): 4 s on 4 vCPUs (AMD EPYC).", "Together these used 2.2 vCPU-hours."]}}